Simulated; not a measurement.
{"formula": "Mg7Ga2Al2", "space_group": "P-1", "property": "orbital make-up of the electronic states", "method": {"name": "r²SCAN, with Löwdin's projections of the states", "program": "our DFT code", "known_error": "In our tests on 61 crystals, our DFT code and VASP agreed within 0.05 eV on a centre and 1 point on a share nine times in ten, but another choice of orbitals often changes a share by 10 to 60% of itself, and typically moves a centre by 0.1 eV, or by 0.3 for an early metal's d and 0.7 for a metal's p."}, "notes": ["Our DFT code projects the states on free atoms' orbitals, made orthogonal by Löwdin's method, and our own script averages over energy, so counts and shares are approximate.", "A shell's centre is the mean energy of the middle 80% of its filled states, over all its element's atoms, and its marks are the means around their 10% and 90% points. Its count includes its share of the bonds, so a formally empty shell has one too.", "Energies are from the Fermi level, and states are counted down to −17 eV. A shell may have gaps between its marks, so its centre is a mean and needn't be a level. Weight in a distant band can pull a mark far out, and the centre too.", "Densities of states are of both spins, and are converged to about 5%, except beside narrow peaks and in dips. Those at the Fermi level are averaged over about 0.1 eV, so beside a steep edge they take in its tail."], "caution": "Some of these results are doubtful; see the notes after them.", "values": {"filled_shells": {"Ga 4s": {"electrons_per_atom": 1.5, "centre_eV": -6.58, "lower_mark_eV": -8.8, "upper_mark_eV": -2.3}, "Ga 4p": {"electrons_per_atom": 3.4, "centre_eV": -2.71, "lower_mark_eV": -6.0, "upper_mark_eV": -0.7}, "Al 3p": {"electrons_per_atom": 3.3, "centre_eV": -2.74, "lower_mark_eV": -5.6, "upper_mark_eV": -0.7}}, "states_at_the_fermi_level_per_eV_per_atom": 0.34, "mean_states_per_eV_per_atom_in_ranges_from_the_fermi_level": {"−1.5 to 0 eV": 0.34, "−0.3 to 0 eV": 0.31, "0 to 0.3 eV": 0.35, "0 to 1.5 eV": 0.39}, "shares_at_the_fermi_level_percent": {"Al 3p": 26, "Ga 4p": 26, "Ga 4s": 4, "the rest": 44}, "states_at_the_fermi_level_per_eV_per_atom_of_its_element": {"Ga 4s": 0.08, "Ga 4p": 0.48, "Al 3p": 0.48}}, "structure": {"cell": {"a": 5.685, "b": 6.253, "c": 7.074, "alpha": 92.61, "beta": 101.85, "gamma": 110.78}, "sites": [["Mg", "1a", 0, 0, 0], ["Mg", "2i", 0.1225, 0.6503, 0.3599], ["Mg", "2i", 0.421, 0.979, 0.7486], ["Mg", "2i", 0.4724, 0.5057, 0.7502], ["Ga", "2i", 0.2106, 0.6541, 0.9819], ["Al", "2i", 0.1644, 0.1546, 0.4181]], "relaxed_in": "r²SCAN", "starting_structure": "a calculated one from the Alexandria database"}, "ground_state": {"method": "r²SCAN", "program": "our DFT code", "energy_above_hull_meV_per_atom": 84, "magnetic_order": "none"}, "notes_on_the_results": {"notes": ["Within 1.5 eV of the Fermi level the density of states, per eV and atom and averaged over about 0.1 eV, is highest (0.44) at +1.00 eV. Within 1.5 eV of the Fermi level it is lowest (0.31) at −0.20 eV.", "The rest of the states lies in shells that aren't named, such as most elements' outer s, or in no orbital, as between the atoms. At the Fermi level it is so large that the named shells are a poor description. Most metals' empty p shells aren't projected on, so their neighbours' counts and shares take in part of that weight."]}, "run_times": {"this_property": ["Our DFT code, r²SCAN single point with density of states (11 atoms, 210 k-points, 1,560-point k-mesh for the density of states): 76 s on 16 vCPUs (Intel Xeon)."]}}